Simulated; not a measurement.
{"formula": "SrZnV(PO4)2", "space_group": "P-1", "property": "altermagnetism and spin splitting", "method": {"name": "r²SCAN+U (U = 1 eV on V)", "program": "dft", "known_error": "Its classing of a given order agreed with a second analysis for all 137 antiferromagnets in our tests, so it is as sure as the calculated order and structure."}, "notes": ["The remaining notes are on the crystal's structure and ground state.", "In our tests on oxides, the gap in r²SCAN with a U missed measured ones by 0.5 eV on average, and was about as often too wide as too narrow.", "r²SCAN+U can choose the wrong magnetic order, or give one to a crystal that really has none."], "values": {"is_altermagnet": false, "largest_spin_moment_within_a_sphere_μB": 2.23}, "structure": {"cell": {"a": 5.475, "b": 6.855, "c": 9.402, "alpha": 110.79, "beta": 102.19, "gamma": 97.59}, "sites": [["Sr", "2i", 0.2441, 0.2952, 0.0465], ["Zn", "2i", 0.0071, 0.1155, 0.3575], ["V", "2i", 0.3628, 0.6438, 0.4383], ["P", "2i", 0.1588, 0.4813, 0.7023], ["P", "2i", 0.3923, 0.9199, 0.2307], ["O", "2i", 0.0015, 0.2528, 0.5806], ["O", "2i", 0.0437, 0.3768, 0.2998], ["O", "2i", 0.2012, 0.9461, 0.0984], ["O", "2i", 0.2636, 0.4976, 0.8684], ["O", "2i", 0.3276, 0.6944, 0.2279], ["O", "2i", 0.3313, 0.0303, 0.7826], ["O", "2i", 0.363, 0.0821, 0.3899], ["O", "2i", 0.3764, 0.5534, 0.6376]], "relaxed_in": "r²SCAN+U (U = 1 eV on V)", "starting_structure": "a calculated one from the Materials Project"}, "ground_state": {"method": "r²SCAN+U", "program": "dft", "energy_above_hull_meV_per_atom": 25, "magnetic_order": "antiferromagnetic"}, "notes_on_the_results": {"notes": ["In the calculated order, spins are opposed in all of the V–V pairs at 3.03 Å. The real crystal's pattern can be another.", "It isn't an altermagnet, since an inversion takes one spin's atoms to the other's, which makes the two spins' bands the same at every k-point. None of the orders that were searched is one."]}}